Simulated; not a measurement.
{"formula": "Na4La3ScTe8", "space_group": "R-3m", "property": "Bader charges", "method": {"name": "r²SCAN+rVV10, with Bader's analysis of the density", "program": "our DFT code", "known_error": "In our tests on over 100 crystals, our DFT code's and VASP's mean charges of an element differed by 0.01 e in the median, and by about 0.3 e at most, in perchlorates, where our DFT code's match a calculation with all the electrons."}, "notes": ["A Bader charge is not an oxidation state: in a salt it's usually smaller, and in an alloy it also counts how the atoms share the space.", "Our own script averages the atoms' charges, and gives any maximum of the density on a bond between two like atoms of a non-metal or metalloid to those atoms.", "The values leave out spin–orbit coupling.", "The remaining notes are on the crystal's structure and ground state.", "The gap in r²SCAN+rVV10 is typically 20 to 30% too narrow, by our tests.", "With spin–orbit coupling a gap in r²SCAN+rVV10 is usually too narrow, so it needn't be nearer the real one than the gap without."], "values": {"mean_charges_e": {"Na": 0.86, "La": 1.74, "Sc": 1.74, "Te": -1.3}, "mean_basin_volumes_Å3": {"Na": 10.3, "La": 23.3, "Sc": 12.6, "Te": 50.2}}, "structure": {"cell": {"a": 9.048, "c": 22.216}, "sites": [["Na", "3a", 0, 0, 0], ["Na", "9e", 0.5, 0, 0], ["La", "9d", 0.5, 0, 0.5], ["Sc", "3b", 0, 0, 0.5], ["Te", "6c", 0, 0, 0.2497], ["Te", "18h", 0.1566, 0.8434, 0.5787]], "relaxed_in": "r²SCAN+rVV10", "starting_structure": "a calculated one from the Alexandria database"}, "ground_state": {"method": "r²SCAN+rVV10", "program": "our DFT code", "energy_above_hull_meV_per_atom": 21, "magnetic_order": "none"}, "run_times": {"this_property": ["Our DFT code, r²SCAN+rVV10 single point with Bader charges (16 atoms, 4×4×4 k-mesh): 87 s on 4 vCPUs (Intel Xeon)."]}}